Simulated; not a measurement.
{"formula": "BaTaF7", "space_group": "P2_1/m", "property": "Seebeck coefficient against doping and temperature", "of": {"carriers": "electrons"}, "method": {"name": "Boltzmann equation at a constant relaxation time, on r²SCAN's bands with spin–orbit coupling", "program": "The DFT code and BoltzTraP2 26.3.1", "known_error": "In our only tests with gaps over 1 eV in r²SCAN, on three oxides and TiCoSb, whose gaps reach 2.2 eV, it fell short of all 14 measured coefficients, typically by a third."}, "notes": ["BoltzTraP2 interpolated the bands from 53 k-points that symmetry leaves distinct, and misses further points near the edges by about 1 meV.", "Each mass is that of one parabolic band with as many electrons and the same conductivity or Seebeck coefficient.", "The values without an axis are for grains of all orientations side by side. In so low a symmetry the axes are the conductivity's principal ones, which are found anew at each doping and temperature.", "While one sign of carrier conducts, the coefficient depends on how the relaxation time changes with energy, and not on its length. The second set of values has scattering in proportion to the density of states, which in doped crystals missed measurements by more, nearly always falling short, and sometimes had the wrong sign.", "Doping only moves the Fermi level in the static crystal's bands, which is crude at 10²¹ per cm³. Phonon drag and polarons are left out, and whether the crystal can be so doped or so heated isn't calculated.", "The remaining notes are on the crystal's structure and ground state.", "The gap of a halide in r²SCAN is typically 25 to 35% too narrow, by our tests."], "caution": "Some of these results are doubtful; see the notes after them.", "values": {"net_doping_per_cm3": [1e+18, 1e+19, 1e+20, 1e+21], "seebeck_coefficient_microvolt_per_K": {"300 K": [-780, -581, -383, -183], "600 K": [-823, -625, -426, -225], "900 K": [-845, -647, -448, -248]}, "seebeck_coefficient_with_scattering_by_density_of_states_microvolt_per_K": {"300 K": [-732, -534, -336, -141], "600 K": [-799, -600, -402, -202], "900 K": [-828, -629, -431, -230]}, "seebeck_coefficient_by_axis_microvolt_per_K": {"best conducting": {"300 K": [-779, -580, -382, -182], "600 K": [-818, -619, -420, -219], "900 K": [-837, -638, -440, -238]}, "second": {"300 K": [-781, -582, -384, -184], "600 K": [-827, -629, -430, -230], "900 K": [-850, -652, -453, -253]}, "third": {"300 K": [-784, -586, -388, -189], "600 K": [-844, -645, -447, -249], "900 K": [-872, -674, -476, -277]}}, "conductivity_over_relaxation_time_1e18_per_ohm_m_s": {"300 K": [0.001, 0.01, 0.1, 0.89], "600 K": [0.00045, 0.0045, 0.044, 0.41], "900 K": [0.00027, 0.0027, 0.027, 0.25]}, "conductivity_over_relaxation_time_by_axis_1e18_per_ohm_m_s": {"best conducting": {"300 K": [0.0019, 0.019, 0.19, 1.6], "600 K": [0.0008, 0.0079, 0.079, 0.72], "900 K": [0.00047, 0.0047, 0.046, 0.43]}, "second": {"300 K": [0.00093, 0.0093, 0.092, 0.8], "600 K": [0.00041, 0.0041, 0.041, 0.38], "900 K": [0.00026, 0.0026, 0.025, 0.24]}, "third": {"300 K": [0.00029, 0.0029, 0.028, 0.25], "600 K": [0.00014, 0.0014, 0.014, 0.13], "900 K": [9.4e-05, 0.00094, 0.0093, 0.089]}}, "fermi_level_above_the_conduction_band_bottom_eV": {"300 K": [-0.19, -0.13, -0.07, -0.01], "600 K": [-0.44, -0.32, -0.2, -0.08], "900 K": [-0.7, -0.52, -0.34, -0.16]}, "conductivity_mass_in_electron_masses": {"300 K": [27, 27, 28, 32], "600 K": [63, 63, 64, 69], "900 K": [100, 100, 100, 110]}, "seebeck_mass_in_electron_masses": {"300 K": [9.2, 9.2, 9.1, 8.3], "600 K": [6.4, 6.4, 6.4, 6.0], "900 K": [5.1, 5.1, 5.0, 4.8]}, "highest_power_factor_over_relaxation_time_1e10_W_per_m_K2_s": {"300 K": 3.0, "600 K": 2.1, "900 K": 1.6}, "doping_at_that_power_factor_per_cm3": {"300 K": 8e+20, "600 K": 1e+21, "900 K": 1e+21}, "seebeck_coefficient_at_that_power_factor_microvolt_per_K": {"300 K": -200, "600 K": -225, "900 K": -248}, "gap_of_these_bands_eV": 6.35}, "structure": {"cell": {"a": 4.991, "b": 7.509, "c": 7.006, "beta": 94.13}, "sites": [["Ba", "2e", 0.0342, 0.25, 0.3112], ["Ta", "2e", 0.4571, 0.25, 0.7823], ["F", "2e", 0.1585, 0.25, 0.9423], ["F", "2e", 0.5811, 0.25, 0.5185], ["F", "2e", 0.6251, 0.25, 0.0443], ["F", "4f", 0.1986, 0.0798, 0.6463], ["F", "4f", 0.332, 0.5363, 0.2107]], "relaxed_in": "r²SCAN", "starting_structure": "a guess, made by putting other elements into another crystal's structure, and relaxing or resizing it with learned potentials"}, "ground_state": {"method": "r²SCAN", "program": "dft", "energy_above_hull_meV_per_atom": 7, "magnetic_order": "none"}, "notes_on_the_results": {"notes": ["The electrons are so heavy that they may hop rather than move in bands, which the calculation assumes.", "The bands have a gap of 6.35 eV, against a gap of 6.38 eV without spin–orbit coupling.", "Within 0.3 eV of their bottom, the conduction bands have minima at the zone-boundary point k = (0, 0, 0.5) (one valley), at the zone-boundary point k = (0.5, 0.5, −0.5) (one valley, 0.04 eV higher), at the zone-boundary point k = (0.5, 0, −0.5) (one valley, 0.06 eV higher), at a point near k = (0.32, 0.25, −0.38) (one valley, 0.16 eV higher) and further off at other points. Here k is in the reciprocal axes of the conventional cell. Valleys with a barrier of under 15 meV between them count as one.", "The highest power factor is sought among the dopings of 10¹⁷ to 10²¹ per cm³ that give the coefficient the carriers' own sign, and leave the Fermi level within 0.5 eV of the gap. At 600 and 900 K it is still rising at one of those limits.", "The remaining notes are on the crystal's structure and ground state.", "The crystal lies 7 meV per atom above another structure of this formula, one from the Materials Project in space group Pa-3."]}, "run_times": {"this_property": ["r²SCAN+SOC single point with band energies, 2 runs (18 atoms, 45 k-points): 20 s (bands at 40 k-points) and 34 s (bands at 53 k-points) on 16 vCPUs (Intel Xeon).", "BoltzTraP2, band interpolation and Boltzmann transport (18 atoms, 20 bands, 53 irreducible k-points): 7 s on 4 vCPUs (AMD EPYC).", "BoltzTraP2, band interpolation and search for valleys (18 atoms, 20 bands, 53 irreducible k-points): 3 s on 4 vCPUs (AMD EPYC).", "Together these used 15 vCPU-minutes."]}}